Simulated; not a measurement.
{"formula": "Zn2MnBr8", "space_group": "C2/m", "property": "magnetic ground state among collinear orders", "method": {"name": "r²SCAN+U+rVV10 (U = 1.7 eV on Mn)", "program": "dft", "known_error": "On oxides and halides with a U in our tests, it told rightly whether a magnet has a net moment or is an antiferromagnet in 158 of 184, missed measured ordered moments by 0.3 μB on average, and gave an order to 10 of 11 that really have none. Its competing phases and elements may have used any of our builds. Put on one zero, their energies agreed within 0.13 meV per atom in nine of ten, but about one magnetic run in fifty ended in another state."}, "notes": ["The moments are spins alone, and a site's is that within a sphere whose radius is about 0.4 of its atom's shortest bond.", "A label such as Br1 counts that element's sites, in the structure's order.", "In our tests on five chlorides and bromides, the gap in r²SCAN with a U was up to 1.5 eV too narrow."], "caution": "Some of these results are doubtful; see the notes after them.", "structure": {"cell": {"a": 13.39, "b": 7.474, "c": 6.269, "beta": 91.84}, "sites": [["Zn", "4i", 0.1654, 0, 0.4291], ["Mn", "2a", 0, 0, 0], ["Br", "4i", 0.1659, 0, 0.814], ["Br", "4i", 0.3348, 0, 0.3518], ["Br", "8j", 0.0708, 0.2385, 0.2462]], "relaxed_in": "r²SCAN+U+rVV10 (U = 1.7 eV on Mn)", "starting_structure": "a calculated one from the Alexandria database"}, "values": {"magnetic_order": "ferromagnetic", "kind_of_order_is_decided_in_this_method": true, "net_moment_μB_per_formula_unit": 3.0, "magnetisation_T": 0.11, "site_moments_μB": {"Mn": 3.86, "Br1": -0.08, "Br2": -0.13, "Br3": -0.08}, "list_of_orders": [{"order": "parallel spins", "energy_meV_per_magnetic_atom": 0}, {"order": "spins opposed in all of the Mn–Mn pairs at 6.27 Å, none at 7.47 Å and none at 7.67 Å", "energy_meV_per_magnetic_atom": 2.4}, {"order": "spins opposed in all of the Mn–Mn pairs at 6.27 Å, none at 7.47 Å and half at 7.67 Å", "energy_meV_per_magnetic_atom": 6.4}, {"order": "spins opposed in all of the Mn–Mn pairs at 6.27 Å, none at 7.47 Å and all at 7.67 Å", "energy_meV_per_magnetic_atom": 10.9}]}, "ground_state": {"method": "r²SCAN+U+rVV10", "program": "dft", "energy_above_hull_meV_per_atom": 112}, "notes_on_the_results": {"notes": ["By their coarse meshes of k-points, the list's energies can be several meV off.", "This is the lowest state found from 11 collinear starts. The list's distances and energies, per Mn, are from rougher runs with fewer k-points, on the structure relaxed from parallel spins. With the full k-points, and relaxed only where that promised a gain, the best other state lies 2.6 meV per Mn higher. The list leaves out further states, from +13.4 up.", "The electrons with a U may settle in several states, and this is the lowest that a search found in this cell."]}}